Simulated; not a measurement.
{"formula": "NdVO4", "space_group": "I4_1/amd", "property": "the optical frequencies, with the atoms that move in each", "method": {"name": "lattice dynamics at Γ, starting from the crystal as relaxed in LDA", "program": "our DFT code", "run_in": "LDA", "as_run": ["Our DFT code calculated the vibrations at Γ by perturbation theory in LDA, for the relaxed crystal."], "in_general": "The harmonic frequencies at the zone centre of the primitive cell are calculated in the ground state's own method and magnetic order, for a metal or an insulator. They leave out the longitudinal shift, anharmonicity and the rest of the zone, so they can't show that a crystal is stable. Against 15 or more crystals' measurements, r²SCAN's and HSE06's highest frequency was typically 2 or 3% off, more if soft. Our DFT code gives the force constants, or VASP the forces on displaced atoms, from which our own scripts take them. The scripts impose the crystal's symmetry and the acoustic sum rule, and find the modes.", "caveats": ["Our PAW files hold the 4f electrons of Nd in the core, as those of a trivalent ion, so its 4f moments and levels are left out unless a method treats that shell by name."]}, "notes": ["Our DFT code calculated the vibrations at Γ by perturbation theory in LDA, for the relaxed crystal."], "values": {"lowest_optical_vibration_at_Γ_in_cm⁻¹": 73, "highest_vibration_at_Γ_without_the_longitudinal_shift_in_cm⁻¹": 905}, "structure": {"origin_choice": 2, "cell": {"a": 7.264, "c": 6.34}, "sites": [["Nd", "4a", 0, 0.75, 0.125], ["V", "4b", 0, 0.25, 0.375], ["O", "16h", 0, 0.0698, 0.2045]], "relaxed_in": "LDA", "starting_structure": "a measured one from the Crystallography Open Database"}, "notes_on_the_results": {"notes": ["Optical vibrations at Γ in cm⁻¹, each with the element that has the largest share of its kinetic energy: 73 (100% O), 115 (×2, 47% Nd), 132 (82% Nd), 150 (100% O), 162 (×2, 52% O), 172 (×2, 43% O), 243 (45% O), 255 (48% O), 257 (×2, 61% O), 263 (100% O), 278 (×2, 90% O), 300 (×2, 75% O), 327 (100% O), 373 (×2, 90% O), 389 (100% O), 452 (67% O), 454 (100% O), 474 (77% O), 803 (×2, 68% O), 829 (63% O), 835 (67% O), 840 (×2, 69% O), 894 (100% O), 905 (100% O). In a polar crystal these are the transverse frequencies.", "Each element's frequency in cm⁻¹, if one of its atoms moved in every primitive cell, all in step, with the other atoms held, as a root mean square over sites and directions: Nd 156, V 517 and O 499. The root mean square of all the frequencies at Γ, with the three acoustic ones as zero, is 463 cm⁻¹."]}, "run_times": {"this_calculation": ["Our DFT code, LDA DFPT Γ-point phonons with their ground state (12 atoms, 5×5×5 k-mesh): 21 s on 16 vCPUs (AMD EPYC)."]}}